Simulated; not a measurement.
{"formula": "ScAl7N8", "space_group": "Cm", "property": "a dopant's or impurity's charge states, levels and formation energy", "of": {"defect": "Na on Al's site", "site": ["Al", "2a", 0.5068, 0, 0.0055]}, "series": ["Guests on Al's site in ScAl7N8 (Cm)", "Na on Al's site in different crystals"], "results": {"r²SCAN": {"method": {"name": "r²SCAN supercell at one k-point, searched from several starting structures in PBEsol, corrected for its size, and set against HSE06's band edges, with the energies of the states that are stable or nearly so from a larger supercell of 128 atoms", "program": "VASP 6.6.1 for the supercells and the alignment of the band edges, and our DFT code for the host's permittivities, gap in HSE06 and competing phases, with our own scripts for the search, the relaxations and the size correction", "known_error": "As it's run here, against 16 measured levels of s and p elements on a site (12 in Si or Ge), this method was 0.09 eV off on average, or 7% of the gap (34% at worst), where guessing mid-gap is 31% off. That passed our mark. It gave no value for 2 more. The tests of the method as it's run here weren't blind: the calculation, and our rules for which values count, were refined after results on those cases had been seen, though nothing was fitted to them. Localised holes have come out as much as 0.8 eV too deep, which for Zn in Ga₂O₃ was 108% of the measured depth. Formation energies were checked only for 8 interstitial 3d metals in Si, and were 0.43 eV (16%) from measured ones on average, and mostly too low.", "formation_energies": "They are VASP's, all lowered by 0.03 eV, which is our DFT code's difference from it on single points at a charge of −2, each with its own elements. That is because VASP's PAW files here are lighter."}, "values": {"host_band_gap_in_HSE06_eV": 5.35, "stable_charges": null, "transition_levels": [{"charges": "0/-1", "above_valence_band_eV": null, "below_conduction_band_eV": null}, {"charges": "-1/-2", "rests_on": "the carrier's orbital in the distorted cell without it, which avoids self-interaction", "above_valence_band_eV": 2.1, "below_conduction_band_eV": 3.25, "kind": "hole localised at the defect"}], "formation_energy_with_fermi_level_at_valence_band_top_eV": {"0": null, "-1": 6.03, "-2": 8.13}, "formation_energy_with_fermi_level_in_mid_gap_eV": 2.78, "growth_for_these_energies": {"favours_the_defect": "most", "chemical_potentials_from_elements_at_0_K_eV": {"Na": 0.0, "Al": -2.23}, "in_equilibrium_with": ["the phases into which the crystal would decompose, in its place", "N₂ gas at 1000 K and 1 bar", "elemental Na", "solid AlN from the Materials Project"]}, "unpaired_electrons": {"-1": 1, "-2": 0}, "capture_of_a_carrier": {"charge_before": -1, "captures": "electron", "zero_phonon_line_eV": 3.25, "relaxation_energy_eV": 0.67, "mean_phonon_energy_meV": 77, "huang_rhys_factor": 8.7, "classical_barrier_to_nonradiative_capture_eV": 2.5, "emission_peak_if_radiative_eV": 2.58, "emission_width_at_300_K_eV": 0.56}}, "bader_charges": {"method": "Bader's partition of r²SCAN's density in our DFT code, on VASP's structures and spins, in units of e. They are usually much smaller than formal charges.", "by_the_cell's_charge": {"+4": {"guest": 0.83, "atom_that_it_replaces": 2.5, "nearest_neighbours": [{"element": "Al", "count": 1, "mean_charge": 2.5, "in_the_perfect_crystal": 2.5}, {"element": "N", "count": 4, "mean_charge": -1.59, "in_the_perfect_crystal": -2.42}]}, "−2": {"guest": 0.81, "atom_that_it_replaces": 2.5, "nearest_neighbours": [{"element": "N", "count": 4, "mean_charge": -2.33, "in_the_perfect_crystal": -2.42}]}}}, "second_code": {"method": "Our DFT code repeated the stable states in r²SCAN as single points on VASP's structures and spins, with its own PAW files and its own energies of the elements. It then searched each for a lower electronic state, with the spin free and the atoms held. The structures, the band edges, any change in a larger supercell and any hydrogen-like estimate are taken from the first calculation, so those aren't checked. For a localised carrier only the closed shell at its structure was repeated, since its energy is taken from that.", "levels_above_valence_band": {"(−1/−2)": {"VASP_eV": 2.1, "dft_eV": 2.07, "difference_as_percent_of_the_gap": -0.4}}, "formation_energy_from_the_elements_in_mid_gap": {"VASP_eV": 5.04, "dft_eV": 5.01, "difference_as_percent": -0.6}, "search_by_charge": {"+4": "It found no state more than 0.05 eV lower.", "−2": "It found no state more than 0.05 eV lower."}}}, "HSE06": {"method": {"name": "HSE06 supercell at one k-point, with the atoms relaxed from where r²SCAN left them after a search in PBEsol, and also from where the other hybrid did, and from its own state with a further hole, and corrected for its size, with r²SCAN's changes of energy in a larger supercell of 128 atoms", "program": "Our DFT code, after the semilocal runs in VASP 6.6.1, with our own scripts for the search, the relaxations and the size correction", "known_error": "As it's run here, against 18 measured levels of s and p elements on a site (13 in Si or Ge), this method was 0.08 eV off on average, or 9% of the gap (36% at worst), and mostly too high, where guessing mid-gap is 32% off. That passed our mark. The tests of the method as it's run here weren't blind: the calculation, and our rules for which values count, were refined after results on those cases had been seen, though nothing was fitted to them. It usually binds a localised hole less deeply than the study in r²SCAN does."}, "values": {"host_band_gap_eV": 5.35, "stable_charges": null, "transition_levels": [{"charges": "+4/+1", "above_valence_band_eV": null, "below_conduction_band_eV": null}, {"charges": "+1/0", "above_valence_band_eV": 0.77, "below_conduction_band_eV": 4.57}, {"charges": "0/-1", "above_valence_band_eV": 1.27, "below_conduction_band_eV": 4.08}, {"charges": "-1/-2", "above_valence_band_eV": 1.73, "below_conduction_band_eV": 3.61}], "capture_of_a_carrier": {"charge_before": -1, "captures": "electron", "zero_phonon_line_eV": 3.61, "relaxation_energy_eV": 0.76, "mean_phonon_energy_meV": 75, "huang_rhys_factor": 10.1, "classical_barrier_to_nonradiative_capture_eV": 2.68, "emission_peak_if_radiative_eV": 2.85, "emission_width_at_300_K_eV": 0.59}}}, "DD-RSH-CAM": {"method": {"name": "DD-RSH-CAM supercell at one k-point, with the atoms relaxed from where r²SCAN left them after a search in PBEsol, and from its own state with a further hole, and corrected for its size, with r²SCAN's changes of energy in a larger supercell of 128 atoms", "program": "Our DFT code, after the semilocal runs in VASP 6.6.1, with our own scripts for the search, the relaxations and the size correction", "known_error": "As it's run here, against 16 measured levels of s and p elements on a site (13 in Si or Ge), this method was 0.10 eV off on average, or 10% of the gap (42% at worst), and mostly too high, where guessing mid-gap is 31% off. That passed our mark. It gave no value for 2 more. The tests of the method as it's run here weren't blind: the calculation, and our rules for which values count, were refined after results on those cases had been seen, though nothing was fitted to them. Localised holes have come out over 1 eV too deep, which for Li in MgO is over 150% of the measured depth."}, "values": {"host_band_gap_eV": 6.0, "stable_charges": null, "transition_levels": [{"charges": "+4/+1", "above_valence_band_eV": null, "below_conduction_band_eV": null}, {"charges": "+1/0", "above_valence_band_eV": 1.45, "below_conduction_band_eV": 4.55}, {"charges": "0/-1", "above_valence_band_eV": 1.83, "below_conduction_band_eV": 4.18}, {"charges": "-1/-2", "above_valence_band_eV": 2.39, "below_conduction_band_eV": 3.62}], "capture_of_a_carrier": {"charge_before": -1, "captures": "electron", "zero_phonon_line_eV": 3.62, "relaxation_energy_eV": 0.81, "mean_phonon_energy_meV": 75, "huang_rhys_factor": 10.9, "classical_barrier_to_nonradiative_capture_eV": 2.41, "emission_peak_if_radiative_eV": 2.8, "emission_width_at_300_K_eV": 0.61}}}}, "agreement": "This defect has no settled list of stable charges in r²SCAN, HSE06 or DD-RSH-CAM, so the functionals aren't compared on those, or on whether it has donor or acceptor levels. Of the levels that can be compared, (+1/0) differs most: HSE06 and DD-RSH-CAM put it 14% and 24% of the way up their gaps, and differ by 10% of the gap. Levels that aren't settled in r²SCAN, HSE06 and DD-RSH-CAM are left out of this comparison, and may differ more. These results aren't independent: the hybrids start from r²SCAN's structures and spins, from each other's, or from their own with a further hole, and try no other charge, and r²SCAN takes HSE06's band edges.", "formation_energy_from_the_elements_in_mid_gap": {"about": "The guest comes from its element at 0 K, and any atom that it replaces returns to its own, so no compound limits their chemical potentials. The Fermi level is in the middle of HSE06's gap, and each method has its own lowest charge there. The elements have r²SCAN's structures and magnetic orders in each method, but for weak moments and moves worth under 0.05 eV, and any change that r²SCAN found in a larger supercell is added in each, unless the notes on HSE06 say otherwise. Unless it's noted otherwise, the r²SCAN and rev-vdW-DF2 values are VASP's, shifted by our DFT code's difference from it on single points in r²SCAN. The HSE06 value comes from the same code and supercells as its levels, with no dispersion forces. The rev-vdW-DF2 value comes from single points in VASP on r²SCAN's structures and spins, at each charge within 0.5 eV of the lowest in r²SCAN. HSE06's and rev-vdW-DF2's formation energies haven't been checked against measurements.", "r²SCAN": {"program": "VASP, shifted towards our DFT code", "charge": -2, "energy_eV": 5.01}, "HSE06": {"no_value": "It isn't settled in this method."}, "rev-vdW-DF2": {"program": "VASP, shifted towards our DFT code", "charge": -2, "energy_eV": 4.91}, "agreement": {"on_the_sign": "they agree", "spread_eV": 0.1, "spread_as_percent_of_the_mean_size": 2}}, "explaining_quantities": {"about": "These are for the first supercell, and the charges that came out stable, except those whose energy is only an estimate. Each functional relaxes from the last one's structure, and stops once it's predicted to gain under 8 meV more (16 in r²SCAN, after its first step), so distances may be a few hundredths of an Å off its own minimum, or still the last one's. One k-point can split bonds that should be equal, by as much as 6% for a soft centre in a narrow gap, and so a splitting of that size doesn't show a real distortion. A guest's move off its site may be false too. Orbitals are Kohn–Sham ones at the supercell's one k-point, which misses the band edges, and count from that functional's own valence-band top with no correction for the cell's charge, so they aren't transition levels. The nearest atoms needn't all be bonded.", "host_band_edges_on_r²SCAN's_structure_with_the_mean_potentials_aligned": {"r²SCAN": {"valence_band_top_eV": 0.0, "conduction_band_bottom_eV": 4.67}, "HSE06": {"valence_band_top_eV": -0.62, "conduction_band_bottom_eV": 4.72}}, "host_static_permittivity_in_r²SCAN_principal_values": [8.4, 8.5, 10.1], "r²SCAN": {"moments_and_shares": "within VASP's atomic spheres", "nearest_atoms_of_the_replaced_atom_Å": {"N": [1.87, 1.87, 1.93, 1.95]}, "by_charge": {"+4": {"is_settled": false, "nearest_atoms_Å": {"N": [2.22, 2.46, 2.48, 2.52], "Al": [2.54]}, "guest_off_its_site_Å": 2.03, "largest_move_of_a_host_atom_Å": 2.15, "the_cell's_moment_μB": 0, "highest_filled_orbital": {"eV": 0.86, "percent_on_the_guest": 1}, "lowest_empty_orbital": {"eV": 3.07, "percent_on_the_guest": 11}}, "-1": {"is_settled": false, "nearest_atoms_Å": {"N": [2.18, 2.18, 2.27, 2.31]}, "guest_off_its_site_Å": 0.09, "largest_move_of_a_host_atom_Å": 0.39, "percent_of_the_trapped_carrier_on_the_guest": 3}, "-2": {"is_settled": false, "no_atom_moved_in_this_functional": true, "nearest_atoms_Å": {"N": [2.17, 2.18, 2.22, 2.31]}, "guest_off_its_site_Å": 0.05, "largest_move_of_a_host_atom_Å": 0.39, "the_cell's_moment_μB": 0, "highest_filled_orbital": {"eV": 0.62, "percent_on_the_guest": 2}, "lowest_empty_orbital": {"eV": 5.31, "percent_on_the_guest": 0}}}}, "HSE06": {"moments_and_shares": "Hirshfeld's and Voronoi's, in our DFT code", "nearest_atoms_of_the_replaced_atom_Å": {"N": [1.88, 1.88, 1.93, 1.96]}, "by_charge": {"+4": {"is_settled": false, "nearest_atoms_Å": {"N": [2.21, 2.47, 2.49, 2.52], "Al": [2.55]}, "guest_off_its_site_Å": 2.03, "largest_move_of_a_host_atom_Å": 2.15, "the_cell's_moment_μB": 0, "highest_filled_orbital": {"eV": 0.87, "percent_on_the_guest": 3}, "lowest_empty_orbital": {"eV": 3.98, "percent_on_the_guest": 20}}, "+1": {"is_settled": false, "nearest_atoms_Å": {"N": [2.24, 2.24, 2.26, 2.28]}, "guest_off_its_site_Å": 0.12, "largest_move_of_a_host_atom_Å": 0.41, "the_cell's_moment_μB": 3, "moment_on_the_guest_μB": 0.08, "highest_filled_orbital": {"eV": 0.2, "percent_on_the_guest": 3}, "lowest_empty_orbital": {"eV": 1.46, "percent_on_the_guest": 6}}, "0": {"is_settled": false, "nearest_atoms_Å": {"N": [2.17, 2.24, 2.27, 2.29]}, "guest_off_its_site_Å": 0.13, "largest_move_of_a_host_atom_Å": 0.42, "the_cell's_moment_μB": 2, "moment_on_the_guest_μB": 0.06, "highest_filled_orbital": {"eV": 0.43, "percent_on_the_guest": 3}, "lowest_empty_orbital": {"eV": 1.75, "percent_on_the_guest": 6}}, "-1": {"is_settled": false, "nearest_atoms_Å": {"N": [2.18, 2.18, 2.3, 2.31]}, "guest_off_its_site_Å": 0.08, "largest_move_of_a_host_atom_Å": 0.41, "the_cell's_moment_μB": 1, "moment_on_the_guest_μB": 0.03, "highest_filled_orbital": {"eV": 0.53, "percent_on_the_guest": 3}, "lowest_empty_orbital": {"eV": 1.88, "percent_on_the_guest": 5}}, "-2": {"is_settled": false, "nearest_atoms_Å": {"N": [2.19, 2.19, 2.24, 2.32]}, "guest_off_its_site_Å": 0.05, "largest_move_of_a_host_atom_Å": 0.4, "the_cell's_moment_μB": 0, "highest_filled_orbital": {"eV": 0.52, "percent_on_the_guest": 3}, "lowest_empty_orbital": {"eV": 6.18, "percent_on_the_guest": 0}}}}, "DD-RSH-CAM": {"moments_and_shares": "Hirshfeld's and Voronoi's, in our DFT code", "nearest_atoms_of_the_replaced_atom_Å": {"N": [1.87, 1.87, 1.94, 1.96]}, "by_charge": {"+4": {"is_settled": false, "nearest_atoms_Å": {"N": [2.2, 2.47, 2.49, 2.51], "Al": [2.55]}, "guest_off_its_site_Å": 2.01, "largest_move_of_a_host_atom_Å": 2.16, "the_cell's_moment_μB": 0, "highest_filled_orbital": {"eV": 0.89, "percent_on_the_guest": 2}, "lowest_empty_orbital": {"eV": 4.84, "percent_on_the_guest": 22}}, "+1": {"is_settled": false, "nearest_atoms_Å": {"N": [2.24, 2.23, 2.28, 2.29]}, "guest_off_its_site_Å": 0.09, "largest_move_of_a_host_atom_Å": 0.4, "the_cell's_moment_μB": 3, "moment_on_the_guest_μB": 0.09, "highest_filled_orbital": {"eV": 0.19, "percent_on_the_guest": 3}, "lowest_empty_orbital": {"eV": 2.54, "percent_on_the_guest": 8}}, "0": {"is_settled": false, "nearest_atoms_Å": {"N": [2.21, 2.24, 2.24, 2.29]}, "guest_off_its_site_Å": 0.08, "largest_move_of_a_host_atom_Å": 0.4, "the_cell's_moment_μB": 2, "moment_on_the_guest_μB": 0.06, "highest_filled_orbital": {"eV": 0.43, "percent_on_the_guest": 4}, "lowest_empty_orbital": {"eV": 2.68, "percent_on_the_guest": 7}}, "-1": {"is_settled": false, "nearest_atoms_Å": {"N": [2.18, 2.22, 2.25, 2.3]}, "guest_off_its_site_Å": 0.12, "largest_move_of_a_host_atom_Å": 0.43, "the_cell's_moment_μB": 1, "moment_on_the_guest_μB": 0.03, "highest_filled_orbital": {"eV": 0.49, "percent_on_the_guest": 4}, "lowest_empty_orbital": {"eV": 3.05, "percent_on_the_guest": 5}}, "-2": {"is_settled": false, "nearest_atoms_Å": {"N": [2.19, 2.19, 2.24, 2.33]}, "guest_off_its_site_Å": 0.05, "largest_move_of_a_host_atom_Å": 0.41, "the_cell's_moment_μB": 0, "highest_filled_orbital": {"eV": 0.54, "percent_on_the_guest": 3}, "lowest_empty_orbital": {"eV": 7.03, "percent_on_the_guest": 1}}}}}, "structure": {"host": {"relaxed_in": "r²SCAN", "relaxed_by": "our DFT code", "cell": {"a": 10.037, "b": 6.322, "c": 7.426, "beta": 132.42}, "sites": [["Sc", "2a", 0, 0, 0], ["Al", "2a", 0.0914, 0, 0.6677], ["Al", "2a", 0.5068, 0, 0.0055], ["Al", "2a", 0.5827, 0, 0.6645], ["Al", "4b", 0.2545, 0.253, 0.5017], ["Al", "4b", 0.3413, 0.2476, 0.1728], ["N", "2a", 0.2063, 0, 1.0004], ["N", "2a", 0.2828, 0, 0.6684], ["N", "2a", 0.7005, 0, 0.0034], ["N", "2a", 0.7621, 0, 0.6476], ["N", "4b", 0.0329, 0.2643, 0.1804], ["N", "4b", 0.4455, 0.2523, 0.5034]], "starting_structure": "an ordered model of a disordered alloy, made by putting other elements into a structure from the Materials Project or the Crystallography Open Database and relaxing it with the learned potential PET-OMat"}, "defect_in_r²SCAN": {"supercell_vectors_Å": [[-5.012, 6.322, 5.48], [5.012, 6.322, -5.48], [-5.026, 6.322, -5.484]], "the_16_nearest_atoms_from_the_guest_by_charge_Å": {"+4, not settled": [["N", -2.03, 0.85, -0.33], ["N", 0.22, -2.43, -0.36], ["N", 0.1, -0.86, 2.33], ["N", -2.45, -0.41, 0.37], ["Al", 1.28, -1.88, 1.15], ["N", 2.68, -0.91, 0.55], ["Al", 0.77, 0.82, -2.76], ["Sc", -1.87, -2.31, -0.4], ["Al", -1.8, -0.72, 2.3], ["Al", 0.83, 2.81, 0.75], ["N", 0.05, -0.81, -3.11], ["Sc", 3.09, 0.8, -0.42], ["N", -2.45, 0.83, -1.96], ["N", -2.51, 2.05, 0.39], ["N", 0.07, 2.34, 2.33], ["Al", 0.74, -2.4, -2.2]], "-1, not settled": [["N", -0.76, -1.69, 1.15], ["N", -0.76, 1.69, 1.15], ["N", -0.74, 0.0, -2.14], ["N", 2.31, 0.0, 0.05], ["N", -3.05, 0.0, 0.03], ["Al", 2.51, 0.0, -1.8], ["Sc", -0.08, -3.15, 0.07], ["Sc", -0.08, 3.15, 0.07], ["Al", 2.53, -1.59, 1.0], ["Al", 2.53, 1.59, 1.0], ["Al", -2.57, 1.58, 1.0], ["Al", -2.56, -1.58, 1.0], ["Al", -2.63, 0.0, -1.8], ["Al", -0.04, 1.66, -2.75], ["Al", -0.04, -1.66, -2.75], ["Al", -0.05, -1.58, 2.8]], "-2, not settled": [["N", -0.75, -1.69, 1.13], ["N", -0.75, 1.7, 1.14], ["N", -0.68, 0.0, -2.12], ["N", 2.31, 0.0, 0.01], ["N", -3.06, 0.0, -0.01], ["Al", 2.48, 0.0, -1.85], ["Al", -2.51, 0.0, -1.85], ["Sc", -0.07, -3.13, 0.01], ["Sc", -0.07, 3.13, 0.01], ["Al", 2.54, -1.59, 0.96], ["Al", -2.56, -1.56, 0.96], ["Al", 2.54, 1.59, 0.96], ["Al", -2.56, 1.57, 0.96], ["Al", -0.06, -1.59, -2.77], ["Al", -0.04, -1.58, 2.78], ["Al", -0.06, 1.6, -2.77]]}}}, "notes": {"on all the methods": ["Charges from +4 to −2 were calculated, in a supercell of 64 atoms whose images lie 9.8 Å apart. There, at one mean-value k-point, away from Γ, VASP relaxed 214 defect structures with PBEsol, and then, with r²SCAN, the best at each charge that the defect held. A relaxation stops, often at its first step in the second functional, once it is predicted to gain under 4 meV more in the first or 8 meV in the second (16 after its first step), and that gain is counted. One that runs out of steps may have up to 50 meV left. The size correction (after Kumagai and Oba) uses a static permittivity of 8.4 to 10.1 by axis. Of the structures in PBEsol, 60 began from random distortions on the reported site, at charges of +4, +3, +2, +1, 0, −1 and −2, and 25 of these came to no usable end. Where PBEsol left other forms near the best there, the lowest few were relaxed in r²SCAN too. Last, six in PBEsol began from the best structure of a nearby charge. That stage, with its finds carried to nearby charges, lowered the first supercell's own state by 0.43 eV at +4. Since the first supercell's size can decide between close structures, two more of them, at a charge of +4, were relaxed in r²SCAN in a larger one too. So were two that came of relaxing a winner's structure at a nearby charge in the first supercell, at charges of +3 and +2. For the charge +4 such a structure lies 1.25 eV (23% of HSE06's gap) below the earlier choice there, and 0.43 eV above it in the first supercell. It takes that one's place in both cells. A structure that was replaced didn't go on to the hybrids, in which it could be the lower. Each of three sites of Al had its own search through the charges. The numbers here are for the site Al2, on which the defect costs least in PBEsol at a charge of −2. Of the five sites that Al has, only three were calculated.", "The levels on the other sites are only for information, and are from r²SCAN's energies in the first supercell, counted from HSE06's valence-band top. On Al1 it costs 0.21 eV more in mid-gap, and has (+4/−1) unsettled at 0.46 eV; (−1/−2) at 2.14 eV. On Al4 it costs 0.61 eV more in mid-gap, and has (+4/−1) unsettled at 0.82 eV; (−1/−2) at 2.19 eV. So a lower state on another site may have been missed.", "At a charge of +4 it has moved so far that it is really an interstitial beside a vacancy.", "This Na has no valence electron left to give once the defect's charge is −2, so at +4 the further holes are on the host's atoms.", "Only the nearest neighbours are listed, so longer bonds may be left out.", "An element's sites are numbered in the order in which the structure lists them.", "Every value leaves out spin–orbit coupling, which in r²SCAN hardly changes the host's gap.", "The host was relaxed with its symmetry kept. On a coarser k-mesh that both codes took, VASP's gap with the supercell's PAW files differs from our DFT code's in HSE06 by −0.011 eV (−0.2%), and in DD-RSH-CAM by −0.051 eV (−0.8%). The conduction-band bottom is set by our DFT code's gap, so depths below it from VASP's cells would change by as much against VASP's own.", "DD-RSH-CAM's share of exact exchange comes from the electronic permittivity in r²SCAN, and wasn't made self-consistent. Fitted to the screening in the random-phase approximation on r²SCAN's bands, its inverse range is 1.42 Å⁻¹.", "The search can still miss a lower structure. In 91 settled defects of a random sample, twelve further random starting structures at each charge that they held lowered the least energy at some Fermi level by over 0.1 eV in 11, in r²SCAN's first supercell. The median of those falls was 0.4 eV (17% of the gap), and the largest 1.9 eV. Counting unstable charges too, 27 of 424 states fell by over 0.1 eV. This record's values include no such further random structures.", "At a charge of +4, the stage with random starts replaced the search's earlier state, for a gain of under 0.5 eV. That earlier state may not have gone on to any larger supercell or hybrid, where it could be the lower. ", "To scale any error here, 0.1 eV is 1.9% of this crystal's gap in HSE06. The tests and other runs of ours that the methods' notes cite mostly used earlier builds of the programs."], "on r²SCAN": ["Aligned by the mean electrostatic potential, HSE06's valence-band top lies 0.62 eV below r²SCAN's, and its conduction-band bottom 0.05 eV above r²SCAN's, whose gap is 4.67 eV with the supercell's settings. Unless it is said below, a deep level stays put while those edges move, so its depth changes by that edge's shift.", "With r²SCAN, VASP also relaxed the states that are stable or nearly so in a larger supercell, of 128 atoms whose images lie 11.9 Å apart, and corrected them likewise. That changed their energies by −1.08 eV at +4, +0.40 eV at +2, +0.04 eV at −1, +0.02 eV at −1 with the hole trapped and +0.08 eV at −2. The results include those changes, while the structures and the relaxation that follows a capture are the first cell's. Any other charge takes the change of the nearest one that was repeated without a trapped carrier, or of that one's earlier structure where the larger cell chose another. Counting from the valence-band top, and with the structures that the larger cell chose, the first cell alone gave (+4/+2) unsettled at 0.08 eV; (+2/−1) unsettled at 0.66 eV; (−1/−2) at 2.03 eV.", "At the level (−1/−2) the hole is localised on a single N (one with 3 Al and 1 Na neighbours). Its energy is taken from the orbital that it empties, in the distorted cell with that orbital filled, since r²SCAN would spread it out, and moves with the valence-band top from r²SCAN to HSE06.", "At a charge of −2, it has 4 N at 2.17 to 2.31 Å, where Al had 4 N at 1.87 to 1.95 Å. At a charge of +4, it has 4 N at 2.22 to 2.52 Å and 1 Al at 2.54 Å, where Al had 4 N at 1.87 to 1.95 Å (of which 2 N are now 3.25 Å away), and lies 2.0 Å off the site, and one N atom has moved 2.2 Å towards the defect's site, and two N have formed a bond of 1.48 Å. At a charge of −1 the defect has the localised hole. 68% of its orbital is on one N, with 12% in all on two more N nearby. The first N's 3 bonds to Al, of 1.84 Å, lengthen by 0.07 Å, and its bond to Na, of 2.22 Å, lengthens by 0.04 Å.", "These energies put the crystal 84 meV per atom above its competing phases of other formulas, so it is taken as level with them, which narrows the chemical potentials' range or fixes them.", "At a charge of −1 the defect can capture an electron from the conduction-band bottom, which frees 3.25 eV. The atoms then move, by 1.1 amu^½ Å in mass-weighted distance, and give 0.67 eV to phonons, so the emission peaks at 2.58 eV. Of that relaxation, 0.21 eV is the correction for the cell's size, mostly for the ions' polarisation beyond it. The motion and its forces are only those within the cell. By the forces that set off that motion, the phonons' mean energy is 77 meV, and so the Huang–Rhys factor is 8.7. That makes the band 0.53 eV wide at half its height in the cold, and 0.56 eV at 300 K. The two states' parabolas cross 2.5 eV up, which is the classical barrier to capture without light. Any error in HSE06's gap passes into these energies. Stiff modes rule the phonons' mean energy, so the Huang–Rhys factor is a lower bound. In our tests of an earlier version of this method in GaN, emission peaks were 0.15 to 0.9 eV too low, or 4 to 26% of its gap.", "These further numbers aren't settled. States at a charge of +3, +1 and 0 aren't counted, since this method can't put a further, loosely held hole on the same footing as the trapped first one. If they are counted, then by r²SCAN's own states, at +4, +3, +2, +1, 0, −1 and −2, without the trapped one, (+4/0) lies 0.49 eV above the valence-band top, the metastable (+2/+1) lies 0.62 eV above the valence-band top, the metastable (+4/+3) lies 1.22 eV above the valence-band top and (0/−1) lies 1.45 eV above the valence-band top.", "By this method a hole also traps itself in the perfect crystal, by 0.40 eV, so no more than the rest of its depth binds it to the defect. Whether a charge more positive than 0 is stable isn't known, since that turns on an energy that this method can't give.", "These numbers aren't settled, and are only for information. The charges that came out stable are +4, −1 and −2. With the Fermi level at the valence-band top, the formation energy came out at 2.81 eV at a charge of +4, 4.45 eV at +2 and 5.83 eV or less at 0. A bound isn't a run's energy, but that of the next charge with a weakly bound carrier added. Counted from the valence-band top, the runs put the level (+4/−1) at 0.64 eV.", "N₂ is taken as no richer than at 1000 K and 1 bar, and all else is at 0 K. With the Fermi level less than 1.28 eV below the conduction-band bottom its energy is below zero, so it would form until it had pushed the Fermi level back. No growth is in equilibrium with so unstable a crystal. ", "The supercell's shape and volume were held, and the strain around this Na reaches its images, so the formation energies may be too high or too low.", "HSE06 often makes so wide a gap too narrow, by a few tenths of an eV or, in the widest, by over 2 eV, so levels may lie further from one edge or both than is given, and one just inside the true gap may be missed. The edges' error also passes into the formation energies of charged states, and of those with a shallow or localised carrier.", "The chemical potentials rest on energies at 0 K in r²SCAN, by our DFT code, of the elements, the host and any competing phases, each relaxed within its symmetry and searched for lower magnetic states in small cells. Those phases were picked from lists of known and predicted crystals by earlier calculations and learned potentials' estimates, so one may have been missed. Unmeasured cells that seem to be only the host with a little of the guest weren't counted."], "on HSE06": ["Our DFT code then relaxed the perfect cell and twelve of the defect's structures in HSE06, on the same lattice. The perfect cell's atoms moved by up to 0.01 Å, which gained 0.01 eV, and the defect's structures were given the same moves beforehand. The valence-band top and the gap of 5.35 eV are HSE06's by our DFT code for the crystal's own cell, whose atoms were relaxed likewise, but on a k-mesh and with its symmetry kept. That hardly changed the gap.", "At each structure's end our DFT code searched for a lower electronic state, with the net spin free. The atoms were held in that search, so it can miss a state that is lower only once they have moved. For the states that count it found none more than 0.03 eV lower.", "At a charge of +2 the defect was also relaxed from the structure and spin that it first had in DD-RSH-CAM, which gave the state that counts, whose gain on relaxing is from there. At a charge of 0 the defect was also relaxed from this hybrid's state at a charge of −1, with a further hole put on another N nearby, which gave the state that counts, whose gain on relaxing is from there. It takes the larger supercell's change at −1, whatever is said of its own charge. At a charge of +1 the defect was also relaxed from this hybrid's state at a charge of 0, with a further hole put on another N nearby, which gave the state that counts, whose gain on relaxing is from there. It takes the larger supercell's change at 0, whatever is said of its own charge.", "With r²SCAN, VASP also relaxed the states that are stable or nearly so in a larger supercell, of 128 atoms whose images lie 11.9 Å apart, and corrected them likewise. That changed their energies by −1.08 eV at +4, +0.40 eV at +2, +0.02 eV at −1 and +0.08 eV at −2. HSE06 wasn't run in that cell, and its energies at those charges are given the same changes. Any other charge takes the change of the nearest one that was repeated without a trapped carrier, or of that one's earlier structure where the larger cell chose another. Where its own hole is spread and not trapped, that state takes the change of the one without it.", "As the Fermi level rises through the gap, the defect's charge seems to go from +4 to +1, then 0, then −1, then −2. (+4/+1) isn't settled: at a charge of +3, no state was found that holds its electron, but with a calculated band mass of 0.32 free-electron masses that would be bound too tightly for a hydrogen-like model. Whatever that state's energy, the charges +4 and +2 cross 0.83 eV above the valence-band top and 4.51 eV below the conduction-band bottom. The charge of +1 may not be stable at all, since the state at a charge of +3 may lie lower. (+1/0) lies 0.77 eV above the valence-band top and 4.57 eV below the conduction-band bottom. (0/−1) lies 1.27 eV above the valence-band top and 4.08 eV below the conduction-band bottom. (−1/−2) lies 1.73 eV above the valence-band top and 3.61 eV below the conduction-band bottom.", "Counting from the valence-band top, the study from r²SCAN's energies, in the same gap, has (+4/−1) unsettled at 0.64 eV; (−1/−2) at 2.10 eV. That study's energy at a charge of −1 isn't plain r²SCAN's, whose self-interaction tends to spread a carrier. The trapped hole's energy is taken from its orbital, as calculated in the same structure without that carrier. Not all of that study's levels are settled.", "At a charge of −2, it has 4 N at 2.19 to 2.32 Å, where Al had 4 N at 1.88 to 1.95 Å. At a charge of −1, with one unpaired electron and 68% of the atoms' spin on one N, it has 4 N at 2.18 to 2.31 Å, where Al had 4 N at 1.88 to 1.95 Å. At a charge of 0, with two unpaired electrons and 68% of the atoms' spin on two N, it has 4 N at 2.17 to 2.29 Å, where Al had 4 N at 1.88 to 1.95 Å. At a charge of +1, with three unpaired electrons and 68% of the atoms' spin on three N, it has 4 N at 2.24 to 2.28 Å, where Al had 4 N at 1.88 to 1.95 Å. At a charge of +4, it has 4 N at 2.21 to 2.52 Å and 1 Al at 2.55 Å, where Al had 4 N at 1.88 to 1.95 Å (of which 2 N are now 3.24 Å away), and lies 2.0 Å off the site, and one N atom has moved 2.2 Å towards the defect's site, and two N have formed a bond of 1.47 Å.", "At a charge of +2 it can rearrange, but the best such structure that was found misses being stable by 0.53 eV where it comes nearest: it has 4 N at 2.10 to 2.18 Å and 1 Al at 2.56 Å, where Al had 4 N at 1.88 to 1.95 Å, and lies 0.8 Å off the site, and 2 N atoms have moved 0.9 Å off their sites, and two N have formed a bond of 1.26 Å.", "The defect's own relaxation in HSE06 gained 0.02 eV at +4, 0.01 eV at +2, 0.43 eV at +1, 0.38 eV at 0, 0.01 eV at −1 and 0.01 eV at −2. With self-interaction taken out, the study in r²SCAN traps a hole 2.10 eV from the valence-band top, at a charge of −1. Methods can differ by half an eV or more on such a carrier, even on one structure.", "At a charge of −1 the defect can capture an electron from the conduction-band bottom, which frees 3.61 eV. The atoms then move, by 1.2 amu^½ Å in mass-weighted distance, and give 0.76 eV to phonons, so the emission peaks at 2.85 eV. Of that relaxation, 0.20 eV is the correction for the cell's size, mostly for the ions' polarisation beyond it. The motion and its forces are only those within the cell. By the forces that set off that motion, the phonons' mean energy is 75 meV, and so the Huang–Rhys factor is 10. That makes the band 0.56 eV wide at half its height in the cold, and 0.59 eV at 300 K. The two states' parabolas cross 2.7 eV up, which is the classical barrier to capture without light. Any error in HSE06's gap passes into these energies. Stiff modes rule the phonons' mean energy, so the Huang–Rhys factor is a lower bound. This hybrid's light, as it's calculated here, wasn't checked against measurement.", "These further numbers aren't settled. A state at a charge of +3 isn't counted, since a carrier is held only weakly or loosely, and a distortion that wasn't calculated might trap it. If it is counted, then by HSE06's own states, at +4, +3, +2, +1, 0, −1 and −2, (+4/+1) lies 0.57 eV above the valence-band top, the metastable (+4/+3) lies 1.67 eV above the valence-band top and the uncounted state at a charge of +3 misses being stable by 1.11 eV.", "HSE06 often makes so wide a gap too narrow, by a few tenths of an eV or, in the widest, by over 2 eV, so levels may lie further from one edge or both than is given, and one just inside the true gap may be missed.", "The search can miss holes that are trapped on separate anions, and the hybrid was given a further start for them only where its notes say so, on one choice of atoms. So a state with several holes may lie lower than any here, by some tenths of an eV or more, which would move or add levels on the valence band's side.", "A further hole began with its spin parallel to the others. "], "on DD-RSH-CAM": ["Our DFT code then relaxed the perfect cell and eleven of the defect's structures in DD-RSH-CAM, on the same lattice. The perfect cell's atoms moved by up to 0.01 Å, which gained 0.01 eV, and the defect's structures were given the same moves beforehand. The valence-band top and the gap of 6.00 eV are DD-RSH-CAM's by our DFT code for the crystal's own cell, whose atoms were relaxed likewise, but on a k-mesh and with its symmetry kept. That hardly changed the gap. DD-RSH-CAM's share of exact exchange falls from 100% at short range to 22% at long range, which is the inverse of the crystal's electronic permittivity, and is half way between at 0.3 Å.", "At each structure's end our DFT code searched for a lower electronic state, with the net spin free. The atoms were held in that search, so it can miss a state that is lower only once they have moved. At a charge of +2 the state that counts is that search's, with no net spin, and lies 0.34 eV below the state with no net spin from which the search began, which is part of its gain on relaxing.", "At a charge of 0 the defect was also relaxed from this hybrid's state at a charge of −1, with a further hole put on another N nearby, which gave the state that counts, whose gain on relaxing is from there. It takes the larger supercell's change at −1, whatever is said of its own charge. At a charge of +1 the defect was also relaxed from this hybrid's state at a charge of 0, with a further hole put on another N nearby, which gave the state that counts, whose gain on relaxing is from there. It takes the larger supercell's change at 0, whatever is said of its own charge.", "With r²SCAN, VASP also relaxed the states that are stable or nearly so in a larger supercell, of 128 atoms whose images lie 11.9 Å apart, and corrected them likewise. That changed their energies by −1.08 eV at +4, +0.40 eV at +2, +0.02 eV at −1 and +0.08 eV at −2. DD-RSH-CAM wasn't run in that cell, and its energies at those charges are given the same changes. Any other charge takes the change of the nearest one that was repeated without a trapped carrier, or of that one's earlier structure where the larger cell chose another. Where its own hole is spread and not trapped, that state takes the change of the one without it.", "As the Fermi level rises through the gap, the defect's charge seems to go from +4 to +1, then 0, then −1, then −2. (+4/+1) isn't settled: at a charge of +3, no state was found that holds its electron, but with a calculated band mass of 0.32 free-electron masses that would be bound too tightly for a hydrogen-like model. Whatever that state's energy, the charges +4 and +2 cross 1.30 eV above the valence-band top and 4.70 eV below the conduction-band bottom. The charge of +1 may not be stable at all, since the state at a charge of +3 may lie lower. (+1/0) lies 1.45 eV above the valence-band top and 4.55 eV below the conduction-band bottom. (0/−1) lies 1.83 eV above the valence-band top and 4.18 eV below the conduction-band bottom. (−1/−2) lies 2.39 eV above the valence-band top and 3.62 eV below the conduction-band bottom.", "Counting from the valence-band top, the study from r²SCAN's energies, in HSE06's gap of 5.3 eV, has (+4/−1) unsettled at 0.64 eV; (−1/−2) at 2.10 eV. That puts (−1/−2) 3.25 eV below HSE06's conduction-band bottom. That study's energy at a charge of −1 isn't plain r²SCAN's, whose self-interaction tends to spread a carrier. The trapped hole's energy is taken from its orbital, as calculated in the same structure without that carrier. Not all of that study's levels are settled.", "At a charge of −2, it has 4 N at 2.19 to 2.33 Å, where Al had 4 N at 1.87 to 1.96 Å. At a charge of −1, with one unpaired electron and 72% of the atoms' spin on one N, it has 4 N at 2.18 to 2.30 Å, where Al had 4 N at 1.87 to 1.96 Å. At a charge of 0, with two unpaired electrons and 71% of the atoms' spin on two N, it has 4 N at 2.21 to 2.29 Å, where Al had 4 N at 1.87 to 1.96 Å. At a charge of +1, with three unpaired electrons and 72% of the atoms' spin on three N, it has 4 N at 2.23 to 2.29 Å, where Al had 4 N at 1.87 to 1.96 Å. At a charge of +4, it has 4 N at 2.20 to 2.51 Å and 1 Al at 2.55 Å, where Al had 4 N at 1.87 to 1.96 Å (of which 2 N are now 3.22 Å away), and lies 2.0 Å off the site, and one N atom has moved 2.2 Å towards the defect's site, and two N have formed a bond of 1.47 Å.", "At a charge of +2 it can rearrange, but the best such structure that was found misses being stable by 0.78 eV where it comes nearest: it has 4 N at 2.11 to 2.18 Å and 1 Al at 2.55 Å, where Al had 4 N at 1.87 to 1.96 Å, and lies 0.8 Å off the site, and 2 N atoms have moved 0.9 Å off their sites, and two N have formed a bond of 1.26 Å.", "The defect's own relaxation in DD-RSH-CAM gained 0.04 eV at +4, 0.52 eV at +2, 0.33 eV at +1, 0.42 eV at 0, 0.20 eV at −1 and 0.01 eV at −2. With self-interaction taken out, the study in r²SCAN traps a hole 2.10 eV from the valence-band top, at a charge of −1. Methods can differ by half an eV or more on such a carrier, even on one structure.", "At a charge of −1 the defect can capture an electron from the conduction-band bottom, which frees 3.62 eV. The atoms then move, by 1.3 amu^½ Å in mass-weighted distance, and give 0.81 eV to phonons, so the emission peaks at 2.80 eV. Of that relaxation, 0.22 eV is the correction for the cell's size, mostly for the ions' polarisation beyond it. The motion and its forces are only those within the cell. By the forces that set off that motion, the phonons' mean energy is 75 meV, and so the Huang–Rhys factor is 11. That makes the band 0.58 eV wide at half its height in the cold, and 0.61 eV at 300 K. The two states' parabolas cross 2.4 eV up, which is the classical barrier to capture without light. Any error in DD-RSH-CAM's gap passes into these energies. Stiff modes rule the phonons' mean energy, so the Huang–Rhys factor is a lower bound. This hybrid's light, as it's calculated here, wasn't checked against measurement.", "These further numbers aren't settled. States at a charge of +3 and 0 aren't counted, since a carrier is held only weakly or loosely, and a distortion that wasn't calculated might trap it. If they are counted, then by DD-RSH-CAM's own states, at +4, +3, +2, +1, 0, −1 and −2, (+4/+1) lies 0.91 eV above the valence-band top, (+1/0) lies 1.43 eV above the valence-band top, (0/−1) lies 1.86 eV above the valence-band top, the metastable (+4/+3) lies 1.96 eV above the valence-band top and the uncounted state at a charge of +3 misses being stable by 1.06 eV.", "The search can miss holes that are trapped on separate anions, and the hybrid was given a further start for them only where its notes say so, on one choice of atoms. So a state with several holes may lie lower than any here, by some tenths of an eV or more, which would move or add levels on the valence band's side.", "A further hole began with its spin parallel to the others. "]}, "run_times": ["HSE06 single point, with a search for lower states, in our DFT code, 2 runs (64 atoms): 159 to 269 s each on 8 vCPUs (Intel Xeon).", "HSE06 relaxation, with a search for lower states, in our DFT code, 13 runs (64 atoms): 90 to 1,271 s each on 8 vCPUs (AMD EPYC, Intel Xeon).", "HSE06 band edges of the host in our DFT code (16 atoms): 15 s on 16 vCPUs (AMD EPYC).", "HSE06 relaxation of the host's own cell in our DFT code (16 atoms): 73 s on 8 vCPUs (Intel Xeon).", "HSE06 band edges of the host in our DFT code (16 atoms): 43 s on 8 vCPUs (AMD EPYC).", "DD-RSH-CAM single point, with a search for lower states, in our DFT code, 2 runs (64 atoms): 110 to 397 s each on 8 vCPUs (Intel Xeon).", "DD-RSH-CAM relaxation, with a search for lower states, in our DFT code, 13 runs (64 atoms): 223 to 3,243 s each on 8 vCPUs (AMD EPYC, Intel Xeon).", "DD-RSH-CAM band edges of the host in our DFT code (16 atoms): 23 s on 16 vCPUs (AMD EPYC).", "DD-RSH-CAM relaxation of the host's own cell in our DFT code (16 atoms): 127 s on 8 vCPUs (Intel Xeon).", "DD-RSH-CAM band edges of the host in our DFT code (16 atoms): 192 s on 8 vCPUs (Intel Xeon).", "HSE06 single point of a reference in our DFT code, 2 runs (1 atoms): 12 to 16 s each on 8 vCPUs (AMD EPYC).", "r²SCAN single point, with a search for lower states, in our DFT code, 4 runs (64 atoms): 32 to 257 s each on 8 vCPUs (Intel Xeon).", "r²SCAN single point of a reference in our DFT code, 2 runs (1 atoms): 2 to 3 s each on 8 vCPUs (AMD EPYC)."]}